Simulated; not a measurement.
{"formula": "WSe2", "space_group": "P6_3/mmc", "property": "a dopant's or impurity's charge states, levels and formation energy", "of": {"defect": "interstitial Na"}, "series": ["Guests between the atoms in WSe2 (P6_3/mmc)", "Na between the atoms in different crystals"], "results": {"r²SCAN+rVV10": {"method": {"name": "r²SCAN+rVV10 supercell at one k-point, searched from several starting structures in PBEsol, corrected for its size, and set against HSE06's band edges, with the energies of the states that are stable or nearly so from a larger supercell of 114 atoms at four k-points", "program": "VASP 6.6.1 for the supercells and the alignment of the band edges, and our DFT code for the host's permittivities, gap in HSE06 and competing phases, with our own scripts for the search, the relaxations and the size correction", "known_error": "As it's run here, against 10 measured levels of interstitials (all in Si or Ge), this method was 0.08 eV off on average, or 7% of the gap (18% at worst), where guessing mid-gap is 27% off. Any that it didn't find in the gap (2) count as at its edge. That passed our mark. The tests of the method as it's run here weren't blind: the calculation, and our rules for which values count, were refined after results on those cases had been seen, though nothing was fitted to them. Formation energies were checked only for 8 interstitial 3d metals in Si, and were 0.43 eV (16%) from measured ones on average, and mostly too low.", "formation_energies": "They are VASP's, all raised by 0.04 eV, which is our DFT code's difference from it on single points at a charge of +1, each with its own elements. That is because VASP's PAW files here are lighter."}, "values": {"host_band_gap_in_HSE06_eV": 1.5, "stable_charges": [1, 0], "transition_levels": [{"charges": "+1/0", "rests_on": "a hydrogen-like model with r²SCAN's band mass", "above_valence_band_eV": 1.45, "below_conduction_band_eV": 0.06, "kind": "shallow donor"}], "formation_energy_with_fermi_level_at_valence_band_top_eV": {"+1": 0.66, "0": 2.1}, "formation_energy_with_fermi_level_in_mid_gap_eV": 1.41, "growth_for_these_energies": {"favours_the_defect": "most", "chemical_potentials_from_elements_at_0_K_eV": {"Na": -1.42}, "in_equilibrium_with": ["elemental W", "solid Na₂Se from the Materials Project"]}}, "bader_charges": {"method": "Bader's partition of r²SCAN+rVV10's density in our DFT code, on VASP's structures and spins, in units of e. They are usually much smaller than formal charges.", "by_the_cell's_charge": {"+1": {"guest": 0.83, "nearest_neighbours": [{"element": "Se", "count": 6, "mean_charge": -0.69, "in_the_perfect_crystal": -0.59}]}}}, "second_code": {"method": "Our DFT code repeated the stable states in r²SCAN+rVV10 as single points on VASP's structures and spins, with its own PAW files and its own energies of the elements. It then searched each for a lower electronic state, with the spin free and the atoms held. The structures, the band edges, any change in a larger supercell and any hydrogen-like estimate are taken from the first calculation, so those aren't checked.", "formation_energy_from_the_elements_in_mid_gap": {"VASP_eV": -0.05, "dft_eV": -0.01}, "search_by_charge": {"+1": "It found no state more than 0.05 eV lower."}}}, "HSE06": {"method": {"name": "HSE06 supercell at one k-point, with the atoms relaxed from where r²SCAN+rVV10 left them after a search in PBEsol, and corrected for its size, with r²SCAN+rVV10's changes of energy in a larger supercell of 114 atoms at four k-points", "program": "Our DFT code, after the semilocal runs in VASP 6.6.1, with our own scripts for the search, the relaxations and the size correction", "known_error": "As it's run here, against 9 measured levels of interstitials (all in Si or Ge), this method was 0.13 eV off on average, or 12% of the gap (28% at worst), where guessing mid-gap is 26% off. Any that it didn't find in the gap (2) count as at its edge. That missed our pass mark, since it lacked over a fifth of the levels. It gave no value for 1 more. The tests of the method as it's run here weren't blind: the calculation, and our rules for which values count, were refined after results on those cases had been seen, though nothing was fitted to them."}, "values": {"host_band_gap_eV": 1.51, "stable_charges": [1, 0], "transition_levels": [{"charges": "+1/0", "rests_on": "a hydrogen-like model with r²SCAN's band mass", "above_valence_band_eV": 1.46, "below_conduction_band_eV": 0.06, "kind": "shallow donor"}]}}, "DD-RSH-CAM": {"method": {"name": "DD-RSH-CAM supercell at one k-point, with the atoms relaxed from where r²SCAN+rVV10 left them after a search in PBEsol, and corrected for its size, with r²SCAN+rVV10's changes of energy in a larger supercell of 114 atoms at four k-points", "program": "Our DFT code, after the semilocal runs in VASP 6.6.1, with our own scripts for the search, the relaxations and the size correction", "known_error": "As it's run here, against 9 measured levels of interstitials (all in Si or Ge), this method was 0.23 eV off on average, or 20% of the gap (54% at worst), and mostly too high, where guessing mid-gap is 26% off. Any that it didn't find in the gap (2) count as at its edge. That missed our pass mark, since it lacked over a fifth of the levels. It gave no value for 1 more. The tests of the method as it's run here weren't blind: the calculation, and our rules for which values count, were refined after results on those cases had been seen, though nothing was fitted to them."}, "values": {"host_band_gap_eV": 1.51, "stable_charges": [1, 0], "transition_levels": [{"charges": "+1/0", "rests_on": "a hydrogen-like model with r²SCAN's band mass", "above_valence_band_eV": 1.45, "below_conduction_band_eV": 0.06, "kind": "shallow donor"}]}}}, "agreement": "The functionals r²SCAN+rVV10, HSE06 and DD-RSH-CAM agree that this defect can turn positive (a donor level), and that it is stable at a charge of +1 and 0. A level counts here however deep it is, and needn't dope the crystal. The one level that can be compared is (+1/0): r²SCAN+rVV10, HSE06 and DD-RSH-CAM make it shallow by the same hydrogen-like model, and differ by 1% of the gap. These results aren't independent: the hybrids start from r²SCAN+rVV10's structures and spins, or from each other's, and try no other charge, and r²SCAN+rVV10 takes HSE06's band edges.", "formation_energy_from_the_elements_in_mid_gap": {"about": "The guest comes from its element at 0 K, and any atom that it replaces returns to its own, so no compound limits their chemical potentials. The Fermi level is in the middle of HSE06's gap, and each method has its own lowest charge there. The elements have r²SCAN's structures and magnetic orders in each method, but for weak moments and moves worth under 0.05 eV, and any change that r²SCAN found in a larger supercell is added in each. Unless it's noted otherwise, the r²SCAN and rev-vdW-DF2 values are VASP's, shifted by our DFT code's difference from it on single points in r²SCAN. The HSE06 value comes from the same code and supercells as its levels, with no dispersion forces. The rev-vdW-DF2 value comes from single points in VASP on r²SCAN's structures and spins, at each charge within 0.5 eV of the lowest in r²SCAN. HSE06's and rev-vdW-DF2's formation energies haven't been checked against measurements.", "r²SCAN+rVV10": {"program": "VASP, shifted towards our DFT code", "charge": 1, "energy_eV": -0.01}, "HSE06": {"program": "our DFT code", "charge": 1, "energy_eV": 0.27, "by_charge_with_fermi_level_at_valence_band_top_eV": {"+1": -0.49}}, "rev-vdW-DF2": {"program": "VASP, shifted towards our DFT code", "charge": 1, "energy_eV": 0.24}, "agreement": {"on_the_sign": "too near zero to tell", "spread_eV": 0.28, "spread_as_percent_of_the_mean_size": 162}}, "explaining_quantities": {"about": "These are for the first supercell, and the charges that came out stable, except those whose energy is only an estimate. Each functional relaxes from the last one's structure, and stops once it's predicted to gain under 8 meV more (16 in r²SCAN, after its first step), so distances may be a few hundredths of an Å off its own minimum, or still the last one's. One k-point can split bonds that should be equal, by as much as 6% for a soft centre in a narrow gap, and so a splitting of that size doesn't show a real distortion. A guest's move off its site may be false too. Orbitals are Kohn–Sham ones at the supercell's one k-point, which misses the band edges, and count from that functional's own valence-band top with no correction for the cell's charge, so they aren't transition levels. The nearest atoms needn't all be bonded.", "host_band_edges_on_r²SCAN+rVV10's_structure_with_the_mean_potentials_aligned": {"r²SCAN+rVV10": {"valence_band_top_eV": 0.0, "conduction_band_bottom_eV": 1.12}, "HSE06": {"valence_band_top_eV": -0.2, "conduction_band_bottom_eV": 1.3}}, "host_static_permittivity_in_r²SCAN_principal_values": [6.3, 14.6, 14.6], "r²SCAN+rVV10": {"moments_and_shares": "within VASP's atomic spheres", "by_charge": {"+1": {"nearest_atoms_Å": {"Se": [2.65, 2.65, 2.65, 2.65, 2.65, 2.66]}, "largest_move_of_a_host_atom_Å": 0.17, "the_cell's_moment_μB": 0, "highest_filled_orbital": {"eV": -0.23, "percent_on_the_guest": 0}, "lowest_empty_orbital": {"eV": 1.45, "percent_on_the_guest": 0}}}}, "HSE06": {"moments_and_shares": "Hirshfeld's and Voronoi's, in our DFT code", "by_charge": {"+1": {"nearest_atoms_Å": {"Se": [2.65, 2.65, 2.66, 2.66, 2.66, 2.66]}, "largest_move_of_a_host_atom_Å": 0.16, "the_cell's_moment_μB": 0, "highest_filled_orbital": {"eV": -0.26, "percent_on_the_guest": 0}, "lowest_empty_orbital": {"eV": 1.87, "percent_on_the_guest": 1}}}}, "DD-RSH-CAM": {"moments_and_shares": "Hirshfeld's and Voronoi's, in our DFT code", "by_charge": {"+1": {"no_atom_moved_in_this_functional": true, "nearest_atoms_Å": {"Se": [2.65, 2.66, 2.66, 2.66, 2.66, 2.66]}, "largest_move_of_a_host_atom_Å": 0.17, "the_cell's_moment_μB": 0, "highest_filled_orbital": {"eV": -0.24, "percent_on_the_guest": 0}, "lowest_empty_orbital": {"eV": 1.87, "percent_on_the_guest": 1}}}}}, "structure": {"host": {"relaxed_in": "r²SCAN+rVV10", "relaxed_by": "our DFT code", "cell": {"a": 3.3, "c": 13.151}, "sites": [["W", "2c", "1/3", "2/3", 0.25], ["Se", "4f", "1/3", "2/3", 0.6234]], "starting_structure": "a measured one from the Crystallography Open Database"}, "defect_in_r²SCAN+rVV10": {"supercell_vectors_Å": [[9.9, 0.0, 0.0], [4.95, 8.574, 0.0], [0.0, 0.0, 13.151]], "the_16_nearest_atoms_from_the_guest_by_charge_Å": {"+1": [["Se", 0.0, -1.96, 1.78], ["Se", 0.0, 1.96, -1.78], ["Se", -1.7, 0.99, 1.78], ["Se", 1.7, -0.99, -1.78], ["Se", -1.7, -0.99, -1.78], ["Se", 1.7, 0.99, 1.78], ["W", 1.66, -0.95, 3.4], ["W", -1.66, 0.96, -3.4], ["W", 0.0, -1.92, -3.4], ["W", 0.0, 1.92, 3.4], ["W", -1.66, -0.96, 3.4], ["W", 1.67, 0.96, -3.41], ["Se", -3.3, -1.9, 1.72], ["Se", -3.3, 1.9, -1.72], ["Se", 3.3, -1.9, 1.72], ["Se", 3.3, 1.9, -1.72]]}}}, "notes": {"on all the methods": ["Charges from +1 to −1 were calculated, in a supercell of 54 atoms whose images lie 9.9 Å apart. There, at one mean-value k-point, away from Γ, VASP relaxed twelve defect structures with PBEsol, and then, with r²SCAN+rVV10, the best at each charge that the defect held. A relaxation stops, often at its first step in the second functional, once it is predicted to gain under 4 meV more in the first or 8 meV in the second (16 after its first step), and that gain is counted. One that runs out of steps may have up to 50 meV left. The size correction (after Kumagai and Oba) uses a static permittivity of 6.4 to 14.6 by axis. That correction takes the crystal as uniform, and served for the search's comparisons of sites, structures and spins in PBEsol and r²SCAN+rVV10, and for relaxation energies. For the formation energies and levels it was then replaced, in each functional and supercell, by a like correction for a Gaussian charge in a stack of dielectric slabs, one for each layer, with 0.7 Å of vacuum between them and the same overall permittivities. That includes a dipole across the nearest gap between layers, whose size was matched to the far atoms' potentials. None of the tests against measurements used the slabs. Of the structures in PBEsol, 4 began from random places, at a charge of +1. Where PBEsol left other forms near the best there, the lowest few were relaxed in r²SCAN+rVV10 too. That stage found no clearly lower state that is counted.", "Each layer's mean position in its plane was held, since in a supercell one defect can make whole layers slide, as it couldn't in a large crystal.", "Only its likeliest places and some random ones were calculated, so a lower one may have been missed.", "A guest that takes a host atom's site, and leaves that atom between the others, can count as this defect too, but the search often misses such forms. The values aren't compared with those of the two as separate defects, which may cost less.", "Only the nearest neighbours are listed, so longer bonds may be left out.", "Every value leaves out spin–orbit coupling, which in r²SCAN+rVV10 narrows the host's gap by 0.08 eV (7%).", "The host was relaxed with its symmetry kept. On a coarser k-mesh that both codes took, VASP's gap with the supercell's PAW files differs from our DFT code's in HSE06 by +0.019 eV (+1.3%), and in DD-RSH-CAM by +0.040 eV (+2.7%).", "DD-RSH-CAM's share of exact exchange comes from the electronic permittivity in r²SCAN, and wasn't made self-consistent. Fitted to the screening in the random-phase approximation on r²SCAN's bands, its inverse range is 1.36 Å⁻¹.", "The search can still miss a lower structure. In 91 settled defects of a random sample, twelve further random starting structures at each charge that they held lowered the least energy at some Fermi level by over 0.1 eV in 11, in r²SCAN's first supercell. The median of those falls was 0.4 eV (17% of the gap), and the largest 1.9 eV. Counting unstable charges too, 27 of 424 states fell by over 0.1 eV. This record's values include no such further random structures.", "To scale any error here, 0.1 eV is 6.7% of this crystal's gap in HSE06. The tests and other runs of ours that the methods' notes cite mostly used earlier builds of the programs."], "on r²SCAN+rVV10": ["Aligned by the mean electrostatic potential, HSE06's valence-band top lies 0.20 eV below r²SCAN+rVV10's, and its conduction-band bottom 0.18 eV above r²SCAN+rVV10's, whose gap is 1.12 eV with the supercell's settings. Unless it is said below, a deep level stays put while those edges move, so its depth changes by that edge's shift.", "With r²SCAN+rVV10, VASP also relaxed the states that are stable or nearly so in a larger supercell, of 114 atoms whose images lie 14.4 Å apart, and corrected them likewise. That changed their energies by +0.03 eV at +1. In that cell they and the perfect crystal were last relaxed with four k-points in place of one, which by itself changed their energies by up to 0.01 eV. The results include those changes, while the structures are the first cell's. Any other charge takes the change of the nearest one that was repeated. Counting from the valence-band top, the first cell alone gave (+1/0) shallow, about 0.056 eV from the conduction-band bottom by a hydrogen-like model.", "The level (+1/0) is shallow: no deeper state of its electron was found by a search that began in PBEsol, and a hydrogen-like model with a calculated band mass of 0.5 free-electron masses binds it by roughly 0.056 eV.", "At a charge of +1, it has 6 Se at 2.65 Å.", "From its element at 0 K, whatever else that would form, it costs 1.42 eV less.", "The chemical potentials rest on energies at 0 K in r²SCAN+rVV10, by our DFT code, of the elements, the host and any competing phases, each relaxed within its symmetry and searched for lower magnetic states in small cells. Those phases were picked from lists of known and predicted crystals by earlier calculations and learned potentials' estimates, so one may have been missed. Unmeasured cells that seem to be only the host with a little of the guest weren't counted."], "on HSE06": ["Our DFT code then relaxed the perfect cell and two of the defect's structures in HSE06, on the same lattice but without dispersion forces. The perfect cell's atoms moved by up to 0.01 Å, which gained 0.03 eV, and the defect's structures were given the same moves beforehand. The valence-band top and the gap of 1.51 eV are HSE06's by our DFT code for the crystal's own cell, whose atoms were relaxed likewise, but on a k-mesh and with its symmetry kept. That widened the gap by 0.01 eV.", "At each structure's end our DFT code searched for a lower electronic state, with the net spin free. The atoms were held in that search, so it can miss a state that is lower only once they have moved. For the states that count it found none more than 0.03 eV lower.", "With r²SCAN+rVV10, VASP also relaxed the states that are stable or nearly so in a larger supercell, of 114 atoms whose images lie 14.4 Å apart, and corrected them likewise. That changed their energies by +0.03 eV at +1. In that cell they and the perfect crystal were last relaxed with four k-points in place of one, which by itself changed their energies by up to 0.01 eV. HSE06 wasn't run in that cell, and its energies at those charges are given the same changes. Any other charge takes the change of the nearest one that was repeated.", "As the Fermi level rises through the gap, the defect's charge goes from +1 to 0. (+1/0) is shallow: no deeper state of its electron was found, and a hydrogen-like model with a calculated band mass of 0.5 free-electron masses binds it by roughly 0.056 eV. No negative state was found to be stable in the gap.", "Counting from the valence-band top, the study from r²SCAN+rVV10's energies, in HSE06's gap of 1.50 eV on r²SCAN's structure, has (+1/0) shallow, about 0.056 eV from the conduction-band bottom by a hydrogen-like model.", "At a charge of +1, it has 6 Se at 2.66 Å.", "In HSE06 some of the charge is in a band at a charge of 0, so that state is left out.", "The defect's own relaxation in HSE06 gained 0.01 eV at +1.", "These further numbers aren't settled. A state at a charge of 0 isn't counted, since some of the charge is in a band. If it is counted, then by HSE06's own states, at +1 and 0, (+1/0) lies 0.10 eV inside the conduction band. The energy of so spread an electron depends on the cell. At its one k-point, the perfect crystal's lowest empty level lies 0.38 eV above the conduction-band bottom, and the electron gains up to 0.12 eV by exchange with itself.", "A shallow level's depth isn't the hybrid's own, since the model takes the mass and permittivity that the study in r²SCAN used."], "on DD-RSH-CAM": ["Our DFT code then relaxed the perfect cell and two of the defect's structures in DD-RSH-CAM, on the same lattice but without dispersion forces. The perfect cell's atoms moved by up to 0.01 Å, which gained 0.02 eV, and the defect's structures were given the same moves beforehand. The valence-band top and the gap of 1.51 eV are DD-RSH-CAM's by our DFT code for the crystal's own cell, whose atoms were relaxed likewise, but on a k-mesh and with its symmetry kept. That widened the gap by 0.01 eV. DD-RSH-CAM's share of exact exchange falls from 100% at short range to 8% at long range, which is the inverse of the crystal's electronic permittivity, and is half way between at 0.4 Å. Where a band edge is made of d levels whose shell isn't full, DD-RSH-CAM's gap can be far too wide: by 1 to 3 eV in the monoxides from MnO to NiO (Liu et al., 2020, J. Phys.: Condens. Matter 32, 015502). In our tests it is 0.7 eV too wide in TiO₂, whose shell is empty, and in LiCoO₂, whose cobalt has no moment, it is 6.5 eV where HSE06 gives 4.2.", "At each structure's end our DFT code searched for a lower electronic state, with the net spin free. The atoms were held in that search, so it can miss a state that is lower only once they have moved. For the states that count it found none more than 0.03 eV lower.", "With r²SCAN+rVV10, VASP also relaxed the states that are stable or nearly so in a larger supercell, of 114 atoms whose images lie 14.4 Å apart, and corrected them likewise. That changed their energies by +0.03 eV at +1. In that cell they and the perfect crystal were last relaxed with four k-points in place of one, which by itself changed their energies by up to 0.01 eV. DD-RSH-CAM wasn't run in that cell, and its energies at those charges are given the same changes. Any other charge takes the change of the nearest one that was repeated.", "As the Fermi level rises through the gap, the defect's charge goes from +1 to 0. (+1/0) is shallow: no deeper state of its electron was found, and a hydrogen-like model with a calculated band mass of 0.5 free-electron masses binds it by roughly 0.056 eV. No negative state was found to be stable in the gap.", "Counting from the valence-band top, the study from r²SCAN+rVV10's energies, in HSE06's gap of 1.5 eV, has (+1/0) shallow, about 0.056 eV from the conduction-band bottom by a hydrogen-like model.", "At a charge of +1, it has 6 Se at 2.66 Å.", "In DD-RSH-CAM some of the charge is in a band at a charge of 0, so that state is left out.", "The defect's own relaxation in DD-RSH-CAM gained 0.00 eV at +1.", "These further numbers aren't settled. A state at a charge of 0 isn't counted, since some of the charge is in a band. If it is counted, then by DD-RSH-CAM's own states, at +1 and 0, (+1/0) lies 0.07 eV inside the conduction band. The energy of so spread an electron depends on the cell. At its one k-point, the perfect crystal's lowest empty level lies 0.39 eV above the conduction-band bottom, and the electron gains up to 0.15 eV by exchange with itself.", "A shallow level's depth isn't the hybrid's own, since the model takes the mass and permittivity that the study in r²SCAN used."]}, "run_times": ["HSE06 single point, with a search for lower states, in our DFT code (54 atoms): 326 s on 8 vCPUs (AMD EPYC).", "HSE06 relaxation, with a search for lower states, in our DFT code (54 atoms): 238 s on 8 vCPUs (AMD EPYC).", "HSE06 band edges of the host in our DFT code (6 atoms): 7 s on 16 vCPUs (AMD EPYC).", "HSE06 relaxation of the host's own cell in our DFT code (6 atoms): 26 s on 8 vCPUs (Intel Xeon).", "HSE06 band edges of the host in our DFT code (6 atoms): 41 s on 8 vCPUs (Intel Xeon).", "HSE06 relaxation, with a search for lower states, in our DFT code, 2 runs (55 atoms): 23 s each on one H200.", "DD-RSH-CAM single point, with a search for lower states, in our DFT code (54 atoms): 527 s on 8 vCPUs (AMD EPYC).", "DD-RSH-CAM relaxation, with a search for lower states, in our DFT code, 3 runs (54 to 55 atoms): 187 to 1,755 s each on 8 vCPUs (AMD EPYC, Intel Xeon).", "DD-RSH-CAM band edges of the host in our DFT code (6 atoms): 7 s on 16 vCPUs (AMD EPYC).", "DD-RSH-CAM relaxation of the host's own cell in our DFT code (6 atoms): 17 s on 8 vCPUs (Intel Xeon).", "DD-RSH-CAM band edges of the host in our DFT code (6 atoms): 17 s on 8 vCPUs (AMD EPYC).", "HSE06 single point of a reference in our DFT code (1 atoms): 32 s on 8 vCPUs (Intel Xeon).", "r²SCAN+rVV10 single point, with a search for lower states, in our DFT code, 2 runs (54 to 55 atoms): 151 to 203 s each on 8 vCPUs (Intel Xeon).", "r²SCAN+rVV10 single point of a reference in our DFT code (1 atoms): 5 s on 8 vCPUs (Intel Xeon)."]}